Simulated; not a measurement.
{"formula": "Ca2RhAu3Ge4", "space_group": "P-4m2", "property": "electric field gradients and quadrupole couplings", "method": {"name": "r²SCAN", "program": "dft", "known_error": "These runs use's own PAW data, which differ from the ground state's."}, "notes": ["The gradients are for atoms at rest. Vzz is the tensor's principal value of largest size. A coupling is the size of eQVzz/h, for the isotope's tabulated quadrupole moment Q (Stone, IAEA, INDC(NDS)-0833, 2021). A site's number counts its element's sites in the structure's order.", "Spin–orbit coupling is left out, which can move the gradients at and beside Au. In our tests it moved some heavy elements' by next to nothing, and Bi's in Bi₂Se₃ by over half."], "caution": "Some of these results are doubtful; see the notes after them.", "values": {"sites": {"Ca": {"Vzz_1e21_V_per_m2": 0.69, "asymmetry": 0.59, "isotope": "43Ca", "quadrupole_coupling_size_MHz": 0.678, "highest_NQR_line_MHz": 0.14}, "Rh": {"Vzz_1e21_V_per_m2": -1.48, "asymmetry": 0.0}, "Au1": {"Vzz_1e21_V_per_m2": 5.89, "asymmetry": 0.0, "Vzz_axis": "along c", "isotope": "197Au", "quadrupole_coupling_size_MHz": 77.9, "highest_NQR_line_MHz": 38.9}, "Au2": {"Vzz_1e21_V_per_m2": -9.4, "asymmetry": 0.15, "Vzz_axis": "along c (towards a neighbouring Ge)", "isotope": "197Au", "quadrupole_coupling_size_MHz": 124, "highest_NQR_line_MHz": 62.4}, "Ge1": {"Vzz_1e21_V_per_m2": -6.77, "asymmetry": 0.0, "isotope": "73Ge", "quadrupole_coupling_size_MHz": 32.1, "highest_NQR_line_MHz": 5.34}, "Ge2": {"Vzz_1e21_V_per_m2": -6.95, "asymmetry": 0.0, "isotope": "73Ge", "quadrupole_coupling_size_MHz": 33.0, "highest_NQR_line_MHz": 5.49}, "Ge3": {"Vzz_1e21_V_per_m2": 3.25, "asymmetry": 0.73, "isotope": "73Ge", "quadrupole_coupling_size_MHz": 15.4, "highest_NQR_line_MHz": 2.46}}}, "structure": {"cell": {"a": 4.258, "c": 10.912}, "sites": [["Ca", "2g", 0, 0.5, 0.2415], ["Rh", "1a", 0, 0, 0], ["Au", "1b", 0.5, 0.5, 0], ["Au", "2g", 0, 0.5, 0.6459], ["Ge", "1c", 0.5, 0.5, 0.5], ["Ge", "1d", 0, 0, 0.5], ["Ge", "2g", 0, 0.5, 0.8744]], "relaxed_in": "r²SCAN", "starting_structure": "a calculated one from the Alexandria database"}, "ground_state": {"method": "r²SCAN", "program": "dft", "energy_above_hull_meV_per_atom": 93, "magnetic_order": "none"}, "notes_on_the_results": {"notes": ["By Löwdin's projections in the DFT code, Au1's d orbitals hold 9.55 electrons, and dxy + dx²−y² − (dxz + dyz)/2 − dz² is −0.01, with z along the axis of Vzz; Au2's d orbitals hold 9.57 electrons, and dxy + dx²−y² − (dxz + dyz)/2 − dz² is +0.03, with z along the axis of Vzz. These counts move charge from anions to cations, so they compare only between sites with like neighbours, and to about 0.03 electron. A positive imbalance makes Vzz more positive, but uneven p orbitals, which aren't counted, often outweigh it.", "The gradient at Au1 and Au2 is less sure than the known error says. Those of linear gold(I) were 11 to 38% too small, and those of square-planar gold(III) up to 1.9 mm/s off, most of all where the measured one is near zero.", "At Ca, Rh, Ge1, Ge2 and Ge3, a coarser mesh of k-points may change the gradient by up to a quarter, or by 0.04 × 10²¹ V/m² where it is small."]}, "run_times": {"this_property": ["r²SCAN single point with electric field gradients (10 atoms, 1,960 k-points): 2.0 min on 4 vCPUs (Intel Xeon).", "r²SCAN single point with electric field gradients on a coarser k-mesh as a check (10 atoms, 968 k-points): 53 s on 4 vCPUs (Intel Xeon).", "r²SCAN single point (10 atoms, 432 k-points): 50 s on 4 vCPUs (Intel Xeon).", "Together these used 15 vCPU-minutes."]}}